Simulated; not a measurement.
{"formula": "K2NiP2", "space_group": "Cmcm", "property": "dielectric response", "method": {"name": "r²SCAN perturbation theory, at 0 K", "program": "dft", "known_error": "In our tests against measurements, in r²SCAN, electronic permittivities over 5, in transition metals' compounds, were typically 16% too high (12 crystals), and static ones under 20 in those compounds were 13% off (10, mostly measured at room temperature)."}, "notes": ["In our tests on crystals that have gaps under 1.5 eV and no Pb or Bi, the electronic permittivity was up to 40% off.", "The indices and the reflectance, at normal incidence, hold well below the gap and above the vibrations, and the polarisability is by Clausius and Mossotti's relation. A single permittivity is a mean over directions, and the single index and the reflectance follow from the mean electronic permittivity. The principal indices are listed lowest first, and the birefringence is their spread.", "Tensors have x along a and y in the plane of a and b, and a Born tensor is that of the atom at its site's listed position, with a row for each direction of the field. An element's sites are numbered in the structure's order.", "The listed frequencies are harmonic, at Γ and transverse, with each degenerate set given once. Stability away from Γ wasn't calculated."], "caution": "Some of these results are doubtful; see the notes after them.", "values": {"static_permittivity": 11.4, "electronic_permittivity": 7.27, "ionic_permittivity": 4.14, "refractive_index": 2.7, "principal_refractive_indices": [2.35, 2.374, 3.262], "birefringence": 0.912, "reflectance_below_the_gap": 0.211, "electronic_polarisability_Å3_per_formula_unit": 19.7, "static_permittivity_tensor": [[10.3, 0, 0], [0, 9.16, 0], [0, 0, 14.7]], "electronic_permittivity_tensor": [[5.52, 0, 0], [0, 5.64, 0], [0, 0, 10.6]], "born_charges_e": [{"site": "K1", "mean": 1.21, "tensor": [[0.82, 0, 0], [0, 1.58, 0], [0, 0, 1.24]]}, {"site": "K2", "mean": 1.24, "tensor": [[1.66, 0, 0], [0, 0.88, 0], [0, 0, 1.18]]}, {"site": "Ni", "mean": -0.45, "tensor": [[0.24, 0, 0], [0, -0.5, -0.46], [0, 0.74, -1.09]]}, {"site": "P", "mean": -1.0, "tensor": [[-1.36, 0.55, 0], [1.29, -0.98, 0], [0, 0, -0.66]]}], "infrared_active_frequencies_cm-1": [91, 92, 100, 113, 128, 131, 143, 150, 170, 245, 328, 359, 475], "permittivity_that_each_adds": [0.54, 0.81, 0.5, 0.03, 0.81, 0.0, 0.57, 0.6, 0.0, 0.19, 0.0, 0.0, 0.07], "other_optical_frequencies_cm-1": [83, 93, 95, 106, 110, 127, 134, 134, 237, 246, 248, 260, 286, 503], "highest_polar_longitudinal_frequency_cm-1": 485}, "structure": {"cell": {"a": 6.407, "b": 13.724, "c": 5.55}, "sites": [["K", "4c", 0, 0.2125, 0.25], ["K", "4c", 0, 0.5843, 0.25], ["Ni", "4a", 0, 0, 0], ["P", "8g", 0.1698, 0.8998, 0.25]], "relaxed_in": "r²SCAN", "starting_structure": "a measured one from the Crystallography Open Database"}, "ground_state": {"method": "r²SCAN", "program": "dft", "energy_above_hull_meV_per_atom": 0, "magnetic_order": "none"}, "notes_on_the_results": {"notes": ["The k-mesh may be coarse for the vibrations. It wasn't refined further, since a small error in their forces would change the static permittivity by under 4%.", "The least direct gap is only 0.78 eV in r²SCAN, whose gaps are usually too narrow, so the electronic permittivity and the figures that grow with it may be too large. In our tests r²SCAN's ε∞ was 7% above measurement in GaAs, but 29% in Cu₂O, whose band edge has d states.", "Of the 4.14 that the ions add to the mean permittivity, 0.81 comes from the vibration at 128 cm⁻¹ (kinetic energy 66% K, 18% P and 16% Ni), 0.81 from that at 92 cm⁻¹ (43% Ni, 37% K and 20% P) and 0.60 from that at 150 cm⁻¹ (77% K and 14% P). The lowest vibration that adds 0.1 or more is at 91 cm⁻¹ (89% K), and adds 0.54. The polar vibrations' mean frequency, weighted by what each adds and taken over inverse squares, is 114 cm⁻¹.", "The lowest optical vibration's kinetic energy is 63% K and 37% P, and the highest one's 100% P.", "The structure's symmetry forbids piezoelectricity.", "The remaining notes are on the crystal's structure and ground state.", "At its size, the gap in r²SCAN is typically 20 to 40% too narrow, by our tests, and can be under half the real one."]}, "run_times": {"this_property": ["r²SCAN DFPT Γ-point phonons, permittivity and Born charges with their ground state (10 atoms, 160 k-points, further k-points of its own for the field's response): 1.7 min on 16 vCPUs (Intel Xeon)."]}}